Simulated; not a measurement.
{"formula": "BaYCo2O5", "space_group": "P1", "property": "magnetic ground state among collinear orders", "method": {"name": "r²SCAN+U (U = 2.3 eV on Co)", "program": "dft", "known_error": "On oxides and halides with a U in our tests, it told rightly whether a magnet has a net moment or is an antiferromagnet in 158 of 184, missed measured ordered moments by 0.3 μB on average, and gave an order to 10 of 11 that really have none."}, "notes": ["The moments are spins alone, and a site's is that within a sphere whose radius is about 0.4 of its atom's shortest bond.", "A label such as Co4 counts that element's sites, in the structure's order.", "The polarisation is averaged over about 0.1 eV.", "Moments that are too large can reverse the polarisation's sign, as they do in iron.", "A real form can lie above another if it is made at high pressure or temperature. DFT can also misrank two forms, as r²SCAN puts rutile above anatase, and hcp Co above bcc.", "With a U, an order of the d orbitals can distort a crystal far more than it really does."], "caution": "Some of these results are doubtful; see the notes after them.", "values": {"magnetic_order": "ferrimagnetic", "kind_of_order_is_decided_in_this_method": true, "net_moment_μB_per_formula_unit": 0.61, "magnetisation_T": 0.062, "site_moments_μB": {"Co4": -2.32, "Co2": 2.74, "Co3": 2.35, "Co1": -2.29, "O8": 0.16, "O6": 0.3, "O3": 0.1, "O5": 0.1}, "spin_polarisation_at_fermi_level_percent": 1, "list_of_orders": [{"order": "the ground state's order (spins opposed in all of the Co–Co pairs at 3.54 Å, all at 3.59 Å, none at 3.90 Å, all at 3.96 Å and all at 4.00 Å)", "energy_meV_per_magnetic_atom": -43}, {"order": "spins opposed in all of the Co–Co pairs at 3.54 Å, all at 3.59 Å, 1/4 at 3.90 Å, all at 3.96 Å and all at 4.00 Å", "energy_meV_per_magnetic_atom": -33}, {"order": "spins opposed in none of the Co–Co pairs at 3.54 Å, none at 3.59 Å, none at 3.90 Å, all at 3.96 Å and all at 4.00 Å", "energy_meV_per_magnetic_atom": -32}, {"order": "spins opposed in none of the Co–Co pairs at 3.54 Å, all at 3.59 Å, 1/4 at 3.90 Å, all at 3.96 Å and none at 4.00 Å", "energy_meV_per_magnetic_atom": -24}, {"order": "spins opposed in all of the Co–Co pairs at 3.54 Å, all at 3.59 Å, all at 3.90 Å, all at 3.96 Å and all at 4.00 Å", "energy_meV_per_magnetic_atom": -1.4}, {"order": "parallel spins", "energy_meV_per_magnetic_atom": 0}]}, "structure": {"cell": {"a": 3.903, "b": 7.496, "c": 7.796, "alpha": 89.95, "beta": 89.97, "gamma": 89.89}, "sites": [["Ba", "1a", 0, 0, 0], ["Ba", "1a", 0.0002, 0.0073, 0.4812], ["Y", "1a", 0.9968, 0.509, 0.4912], ["Y", "1a", 0.9981, 0.5087, 0.9909], ["Co", "1a", 0.4921, 0.7408, 0.7401], ["Co", "1a", 0.4979, 0.2564, 0.7413], ["Co", "1a", 0.5003, 0.2772, 0.2392], ["Co", "1a", 0.5017, 0.7428, 0.242], ["O", "1a", 0.496, 0.0104, 0.2414], ["O", "1a", 0.4975, 0.6983, 0.4925], ["O", "1a", 0.4979, 0.3242, 0.497], ["O", "1a", 0.4979, 0.7012, 0.9889], ["O", "1a", 0.4987, 0.327, 0.986], ["O", "1a", 0.5043, 0.0184, 0.7421], ["O", "1a", 0.9965, 0.3211, 0.241], ["O", "1a", 0.9985, 0.3238, 0.7412], ["O", "1a", 0.9979, 0.6949, 0.2409], ["O", "1a", 0.9993, 0.7011, 0.7403]], "relaxed_in": "r²SCAN+U (U = 2.3 eV on Co)", "starting_structure": "a measured one from the Crystallography Open Database"}, "ground_state": {"method": "r²SCAN+U", "program": "dft", "energy_above_hull_meV_per_atom": 33}, "notes_on_the_results": {"notes": ["By their coarse meshes of k-points, the list's energies can be several meV off.", "The crystal's structure is within 0.1 Å of space group Pm.", "The crystal's relaxation began in space group Pmma with 18 atoms in the primitive cell, and didn't keep that symmetry.", "Another structure of this formula, one from the Materials Project in space group Pmc2_1, lies 6 meV per atom below the crystal.", "Spins are opposed in all of the Co3–Co4 pairs at 3.49 Å and in all of the Co1–Co2 pairs at 3.63 Å. The pairs that O bridges at over 140° are Co–O–Co at 3.86 Å (178°) and 4.01 Å (179°), all opposed; and Co–O–Co at 3.88 Å (154 to 161°) and 3.91 Å (151 to 163°), all parallel.", "This is the lowest state found from 36 collinear starts. The list's distances and energies, per Co, are from rougher runs with fewer k-points, on the structure relaxed from parallel spins. With the two compared states relaxed and with the full k-points, this state lies 49 meV per Co below parallel spins. The list leaves out further states, from −23 up.", "The electrons with a U may settle in several states, and this is the lowest that a search found in this cell. The orbitals with a U have less symmetry than the starting structure, and the atoms were free to follow. A run that starts from free atoms' orbitals, with high parallel spins, ends instead in another metallic state. Before DFT's relaxation, which may have begun from a structure that a learned potential had relaxed, that lies 7 meV per atom above the lowest state that a search of the orbitals finds.", "The crystal comes out as a metal with its U, which suits insulators: a U favours moments, and an order of charges or orbitals that would open a gap can be missed."]}}